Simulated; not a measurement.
{"material": "BaRu4Sb12", "space_group": "Im-3 (204)", "method": "Plane-wave PAW DFT in our DFT code, on a perfect, fully ordered crystal, which may really be disordered, or stable only at another pressure or temperature. The main method, r²SCAN, relaxed it at 0 K within its space group, and searched its primitive cell for a lower electronic or magnetic state. Its Fermi surface is in r²SCAN, PBEsol, LAK (the meta-GGA of Lebeda, Aschebrock and Kümmel), HSE06 and r²SCAN with spin–orbit coupling, all from that structure and any moments, with no further search. Spin–orbit coupling is left out unless it's named. The interpolated bands were cut into sheets at a row of energies, for a thermal mean at 295 K, and Chambers's formula was summed over the electrons' semiclassical orbits on them, without magnetic breakdown. Except in any section on phonons, the scattering isn't calculated. Every state is assumed to have either the same mean free path λ or the same relaxation time, whose size then cancels from the weak-field Hall coefficient. In r²SCAN, PBEsol, LAK, HSE06 and r²SCAN with spin–orbit coupling the sheets are the program's coarser ones, since the run with the usual ones failed. The Hall tensors for assumed scattering in r²SCAN, PBEsol, LAK, HSE06 and r²SCAN with spin–orbit coupling, at 295 K, and any bands' parts of them, come instead from further runs, in which our own code summed the weak-field limit of Chambers's formula over the sheets' triangles, with no orbits. Those sheets were cut at the usual accuracy. In r²SCAN with spin–orbit coupling that sum took a denser row of energies, since its terms change sharply with energy.", "definitions": "The Hall tensor R is that of E = (R B) × J, and is negative for electrons. Its mean is a third of its trace. The Hall density is 1/|eR|, from that mean, and counts the carriers only for a single round pocket. ρλ is the resistivity times an equal path, and its mean is that of the mean conductivity. The Hall mobility is the size of the mean R over the mean resistivity, so in an anisotropic metal it mixes directions. It's left out where the anisotropy is extreme, or puts it above the mobility for every choice of axes. The ballistic conductance is per area of the named plane. x lies along a, y in the plane of a and b, and z at right angles to both.", "tests": "Our tests, as shares of a Hall tensor's largest component (or of 0.5e-10 m³/C, if that is more), for assumed scattering: in the main method, finer meshes and sheets moved about 4,000 metals' tensors at 0 K by a median 0.3%, about one in 100 by over 10%, and the worst by 56%. Our own sum over the triangles stands in for the orbits where the usual sheets failed, where ρλ differs over tenfold between directions, or where the tensors at 0 and 295 K lie very far apart. In PBEsol, VASP with BoltzTraP2 repeated 131 cells of up to 8 atoms within a median 2.5% for equal paths and 5% for equal times, though a tenth were over about 20% off, and the worst 73%. The finer settings moved the mean transverse magnetoresistance at 100 T nm by a median 0.3% of itself and up to 20%, where it's over 0.001%. HSE06's k-mesh is twice as coarse as the others', and neither it nor the phonons' meshes were tested.", "lab_check": "Our Hall coefficients missed their lab check, which was fixed beforehand for equal paths. In 15 nonmagnetic compounds at room temperature, two of them silicides and none an aluminide, the main method's differed from the measured ones by a median 59%, with one sign wrong, and 5 of 14 elements' signs were wrong too. For equal times the compounds' differed by 57%, with no sign wrong. With the phonons' own scattering they differed by 39%, with no sign wrong, in the 14 that gave a value. Most of the measurements are of films or were read off figures, and three doubtful ones were left out. Other studies of three of our worst misses, which we looked for only afterwards, differ from those used by up to tenfold and lie nearer to ours, so these figures may overstate our errors up to twofold.", "series": ["Crystals in Im-3 with 4 Ru, 12 Sb and 1 X in the primitive cell: Hall coefficients"], "doubts": ["Some of these results are doubtful; see the notes after them."], "with_the_phonons'_scattering": "Its phonons weren't calculated, so its stability is unchecked too.", "Hall_coefficient_at_295_K_for_assumed_scattering_1e-10_m3_C": {"r²SCAN": {"equal_mean_free_paths": 6.36, "equal_relaxation_times": -1.85}, "PBEsol": {"equal_mean_free_paths": 7.5, "equal_relaxation_times": -1.37}, "LAK": {"equal_mean_free_paths": 6.76, "equal_relaxation_times": -2.96}, "HSE06": {"equal_mean_free_paths": 25.3, "equal_relaxation_times": -6.86}, "r²SCAN with spin–orbit coupling": {"equal_mean_free_paths": -0.948, "equal_relaxation_times": -9.58}}, "its_mean_for_equal_paths": {"sign": "The methods disagree on its sign.", "range_across_methods_1e-10_m3_C": 26.2, "as_percent_of_their_mean_size": 280.0, "equal_times_give_the_opposite_sign_in": ["r²SCAN", "PBEsol", "LAK", "HSE06"]}, "from_that_mean": {"r²SCAN with spin–orbit coupling": {"sign": "as of electrons", "Hall_density_1e22_per_cm3": 6.58, "Hall_density_per_atom": 1.6, "Hall_mobility_for_each_nm_of_path_cm2_V_s": 0.15}}, "by_band_in_r²SCAN_for_equal_paths": {"about": "The bands near the Fermi level, upwards in energy, but for those with next to no part. Two that a screw axis sticks together on a face of the zone count as one.", "bands": [{"percent_of_the_conductivity": 0.0, "part_of_the_mean_Hall_coefficient_1e-10_m3_C": 0.011}, {"percent_of_the_conductivity": 0.3, "part_of_the_mean_Hall_coefficient_1e-10_m3_C": 0.392}, {"percent_of_the_conductivity": 1.6, "part_of_the_mean_Hall_coefficient_1e-10_m3_C": 1.84}, {"percent_of_the_conductivity": 46.7, "part_of_the_mean_Hall_coefficient_1e-10_m3_C": 26.5}, {"percent_of_the_conductivity": 51.5, "part_of_the_mean_Hall_coefficient_1e-10_m3_C": -22.3}]}, "magnetoresistance": {"about": "The rise of the resistivity in a field, in % and to no finer than 0.001, for equal paths. It depends only on the field times the path. A mean is over fields and currents along x, y and z. These values have no lab check.", "transverse_mean": {"r²SCAN": {"100 T nm": 3.9, "1000 T nm": 75.0}, "PBEsol": {"100 T nm": 4.3, "1000 T nm": 86.0}, "LAK": {"100 T nm": 3.1, "1000 T nm": 68.0}, "HSE06": {"100 T nm": 3.6, "1000 T nm": 80.0}, "r²SCAN with spin–orbit coupling": {"100 T nm": 2.8, "1000 T nm": 71.0}}, "longitudinal_mean": {"r²SCAN": {"100 T nm": 1.4, "1000 T nm": 16.0}, "PBEsol": {"100 T nm": 1.5, "1000 T nm": 19.0}, "LAK": {"100 T nm": 1.2, "1000 T nm": 15.0}, "HSE06": {"100 T nm": 1.4, "1000 T nm": 17.0}, "r²SCAN with spin–orbit coupling": {"100 T nm": 0.99, "1000 T nm": 15.0}}}, "Fermi_surface": {"r²SCAN": {"rho_lambda_1e-16_ohm_m2": 57.8, "mean_speed_1e5_m_s": 3.14, "ballistic_conductance_1e15_S_m2": {"(001)": 0.124, "(110)": 0.129, "(111)": 0.133}}, "PBEsol": {"rho_lambda_1e-16_ohm_m2": 54.0, "mean_speed_1e5_m_s": 3.03, "ballistic_conductance_1e15_S_m2": {"(001)": 0.133, "(110)": 0.139, "(111)": 0.142}}, "LAK": {"rho_lambda_1e-16_ohm_m2": 61.1, "mean_speed_1e5_m_s": 3.24, "ballistic_conductance_1e15_S_m2": {"(001)": 0.117, "(110)": 0.122, "(111)": 0.125}}, "HSE06": {"rho_lambda_1e-16_ohm_m2": 69.2, "mean_speed_1e5_m_s": 3.71, "ballistic_conductance_1e15_S_m2": {"(001)": 0.104, "(110)": 0.108, "(111)": 0.109}}, "r²SCAN with spin–orbit coupling": {"rho_lambda_1e-16_ohm_m2": 63.0, "mean_speed_1e5_m_s": 2.8, "ballistic_conductance_1e15_S_m2": {"(001)": 0.114, "(110)": 0.119, "(111)": 0.121}}}, "at_0_K": {"Hall_coefficient_1e-10_m3_C": {"r²SCAN": {"equal_mean_free_paths": -9.02, "equal_relaxation_times": -10.1}, "PBEsol": {"equal_mean_free_paths": 16.8, "equal_relaxation_times": -10.1}, "LAK": {"equal_mean_free_paths": -6.6, "equal_relaxation_times": -8.24}, "HSE06": {"equal_mean_free_paths": 47.9, "equal_relaxation_times": -14.9}, "r²SCAN with spin–orbit coupling": {"equal_mean_free_paths": -36.3, "equal_relaxation_times": -15.8}}, "largest_change_of_a_component_with_finer_meshes_and_sheets_in_r²SCAN": {"equal_mean_free_paths": {"1e-10_m3_C": 0.053, "percent_of_the_largest_component": 0.6}, "equal_relaxation_times": {"1e-10_m3_C": 0.12, "percent_of_the_largest_component": 1.2}}}, "copper_calculated_likewise": {"Hall_coefficient_at_295_K_1e-10_m3_C": {"with_the_phonons'_scattering": {"r²SCAN": -0.399, "PBEsol": -0.389, "RPBE": -0.477}, "equal_mean_free_paths": {"r²SCAN": -0.357, "PBEsol": -0.358, "LAK": -0.35, "HSE06": -0.375}, "equal_relaxation_times": {"r²SCAN": -0.452, "PBEsol": -0.453, "LAK": -0.444, "HSE06": -0.472}}, "transverse_magnetoresistance_at_100_T_nm_percent": {"r²SCAN": 0.027, "PBEsol": 0.027, "LAK": 0.027, "HSE06": 0.028}}, "structure_in_r²SCAN": {"conventional_cell": {"lengths_A": [9.3787, 9.3787, 9.3787], "angles_deg": [90.0, 90.0, 90.0]}, "primitive_vectors_A": [[-4.6893, 4.6893, 4.6893], [4.6893, -4.6893, 4.6893], [4.6893, 4.6893, -4.6893]], "fractional_sites": [["Ba", 0.0, 0.0, 0.0], ["Ru", 0.5, 0.5, 0.5], ["Ru", 0.0, 0.0, 0.5], ["Ru", 0.0, 0.5, 0.0], ["Ru", 0.5, 0.0, 0.0], ["Sb", 0.5038, 0.3442, 0.1596], ["Sb", 0.1846, 0.3442, 0.8404], ["Sb", 0.8154, 0.6558, 0.1596], ["Sb", 0.4962, 0.6558, 0.8404], ["Sb", 0.1596, 0.5038, 0.3442], ["Sb", 0.8404, 0.1846, 0.3442], ["Sb", 0.1596, 0.8154, 0.6558], ["Sb", 0.8404, 0.4962, 0.6558], ["Sb", 0.3442, 0.1596, 0.5038], ["Sb", 0.3442, 0.8404, 0.1846], ["Sb", 0.6558, 0.1596, 0.8154], ["Sb", 0.6558, 0.8404, 0.4962]]}, "notes_on_the_results": {"doubts": ["In HSE06 the program warned of a possible lower state, with a gap or unpaired spins, though true metals can get that warning too. None was searched for.", "The mean Hall coefficient's sign depends on the scattering: r²SCAN's for equal paths is the opposite of that for equal times, and so may be wrong.", "In r²SCAN its bands' parts of the mean Hall coefficient for equal paths nearly cancel, so unequal scattering could change even its sign.", "In r²SCAN, PBEsol and LAK the Hall tensor's terms change sharply with energy, which our row of energies may not resolve, so at 295 K it may be 10% off or more."]}, "run_times": ["r²SCAN relaxation of the crystal, with a search for lower electronic states, in our DFT code (17 atoms): 79 s on 32 vCPUs (AMD EPYC).", "r²SCAN Fermi sheets at 295 K, with their orbits in a magnetic field, in our DFT code, in which at least one calculation stopped for want of memory: 143 s on 16 vCPUs (Intel Xeon).", "r²SCAN Fermi sheets at 295 K, with their orbits in a magnetic field, in our DFT code (17 atoms): 45 s on 16 vCPUs (Intel Xeon).", "r²SCAN Fermi sheets at 0 K, with their orbits in a magnetic field, in our DFT code, 2 runs (17 atoms): 32 to 50 s each on 16 vCPUs (AMD EPYC).", "PBEsol Fermi sheets at 295 K, with their orbits in a magnetic field, in our DFT code, in which at least one calculation stopped for want of memory: 95 s on 16 vCPUs (Intel Xeon).", "PBEsol Fermi sheets at 295 K, with their orbits in a magnetic field, in our DFT code (17 atoms): 38 s on 16 vCPUs (AMD EPYC).", "PBEsol Fermi sheets at 0 K, with their orbits in a magnetic field, in our DFT code (17 atoms): 19 s on 16 vCPUs (AMD EPYC).", "LAK Fermi sheets at 295 K, with their orbits in a magnetic field, in our DFT code, in which at least one calculation stopped for want of memory: 324 s on 16 vCPUs (Intel Xeon).", "LAK Fermi sheets at 295 K, with their orbits in a magnetic field, in our DFT code (17 atoms): 64 s on 16 vCPUs (Intel Xeon).", "LAK Fermi sheets at 0 K, with their orbits in a magnetic field, in our DFT code (17 atoms): 28 s on 16 vCPUs (AMD EPYC).", "HSE06 Fermi sheets at 295 K, with their orbits in a magnetic field, in our DFT code, in which at least one calculation stopped for want of memory: 135 s on 16 vCPUs (AMD EPYC).", "HSE06 Fermi sheets at 295 K, with their orbits in a magnetic field, in our DFT code (17 atoms): 128 s on 16 vCPUs (Intel Xeon).", "HSE06 Fermi sheets at 0 K, with their orbits in a magnetic field, in our DFT code (17 atoms): 242 s on 16 vCPUs (Intel Xeon).", "r²SCAN with spin–orbit coupling Fermi sheets at 295 K, with their orbits in a magnetic field, in our DFT code, in which at least one calculation stopped for want of memory: 161 s on 16 vCPUs (AMD EPYC).", "r²SCAN with spin–orbit coupling Fermi sheets at 295 K, with their orbits in a magnetic field, in our DFT code (17 atoms): 75 s on 16 vCPUs (Intel Xeon).", "r²SCAN with spin–orbit coupling Fermi sheets at 0 K, with their orbits in a magnetic field, in our DFT code (17 atoms): 104 s on 16 vCPUs (AMD EPYC).", "r²SCAN Fermi sheets at 295 K, for the sum over their triangles, in our DFT code (17 atoms): 241 s on 16 vCPUs (AMD EPYC).", "PBEsol Fermi sheets at 295 K, for the sum over their triangles, in our DFT code (17 atoms): 850 s on 16 vCPUs (Intel Xeon).", "LAK Fermi sheets at 295 K, for the sum over their triangles, in our DFT code (17 atoms): 222 s on 16 vCPUs (AMD EPYC).", "HSE06 Fermi sheets at 295 K, for the sum over their triangles, in our DFT code (17 atoms): 1,146 s on 16 vCPUs (Intel Xeon).", "r²SCAN with spin–orbit coupling Fermi sheets at 295 K, for the sum over their triangles, in our DFT code, 2 runs (17 atoms): 730 to 1,115 s each on 16 vCPUs (Intel Xeon)."]}